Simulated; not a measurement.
{"material": "perovskite SrTiO₃ with 4 Ba for Sr in 8 formula units, with its cations in a quasi-random order, as a (001) film at −3% biaxial strain", "wanted": "its permittivity, soft modes and gap, as a capacitor's dielectric", "series": ["perovskite SrTiO₃ with 4 Ba for Sr in 8 formula units, with its cations in a quasi-random order, as a (001) film under biaxial strain: the strain changes", "perovskite SrTiO₃ with n times 1 Ba for Sr, with its cations in a quasi-random order, as a (001) film at −3% biaxial strain: the share changes", "perovskite SrTiO₃ with 4 M for Sr in 8 formula units, with its cations in a quasi-random order, as a (001) film at −3% biaxial strain: M changes"], "method": "Plane-wave PAW DFT in VASP 6.6.1 (a patched build, r10), at 0 K and without spin, in a neutral periodic cell, Sr₄Ba₄Ti₈O₂₄. It has a cutoff of 600 eV, mostly the GW potentials, a correction for Pulay stress, and 8 k-points, moved a quarter of a step off Γ. Its cations' order is the one in that cell whose pair correlations are nearest to a random alloy's. The learned potential PET-MAD searched for distortions from 33 shaken starts, and PBEsol relaxed its lowest minimum. As the cell repeats, its added Ba atoms form an endless network of sites under 4 Å apart. Each functional relaxed the atoms and the lattice itself, and went on downhill wherever a vibration at Γ was unstable, alone or with a strain, whose stiffness was taken from the learned potential. So only distortions with this cell's period were tried. The film is a bulk cell with no surfaces, which can stretch and shear out of its plane. Its strain is counted from the stress-free cell's lattice in the same functional, made cubic at its own volume, and is positive in tension. Force constants are by central differences: along all 117 directions in PBEsol, and along the soft and polar ones (18 in r²SCAN+rVV10 and 18 in the LDA) in the others, with PBEsol's between the rest. Optical permittivities and Born charges are by perturbation theory, which VASP doesn't have for meta-GGAs. So each permittivity that is labelled r²SCAN+rVV10 has that functional's structure and forces, but PBEsol's optical part and Born charges on that structure. For fields of 1 MV/cm, the atoms are relaxed at fixed strain under the field's forces on their zero-field Born charges, with the symmetry that the field leaves. Gaps are on a finer mesh through Γ. A hybrid's is for the r²SCAN+rVV10 structure, as PBEsol's gap there plus the hybrid's change from it on a coarse mesh. The dielectric-dependent hybrid is PBE0 with its share of exact exchange set to 1 over PBEsol's mean optical permittivity there.", "definitions": "Permittivities are relative and at fixed strain, for one domain with classical ions at 0 K, and have no part from moving walls, hopping defects or carriers. a, b and c are the conventional axes of the ideal perovskite structure, as this cell deforms them. Where it shears them, values along a, b and c are along the three perpendicular directions that lie nearest to them. A mean is a third of the trace. A numerical range is for every force constant being 0.1 eV/Å² stiffer or softer, and a permittivity is given as over a value where a direction that carries a dipole is too flat to resolve. The permittivity between two fields is the change in electric displacement over the change in field, each applied to the relaxed cell. An axis's soft mode is the lowest transverse vibration that gives at least a tenth of the ions' permittivity along it, or else the one that gives most. Where several give about a tenth, a slight change in the forces can change which that is. Even with no strain, a film's plane can split equal vibrations, and so their share. A negative frequency is an imaginary one. A polar distortion is one that allows a polarisation which the ions on their ideal sites wouldn't, and may be only a dopant's off-centring. Shifts are from the nearest ideal sites, less the anions' mean shift. Their polarisation has no part from the electrons, and includes that of the atoms that move around a dopant or vacancy, which isn't ferroelectricity. Space groups hold within 0.012 Å, and coordinations are Hoppe's effective ones. A cell's framework is the bonds of the cations on Ti's sites, up to 1.3 times each one's mean length. The cell counts as its phase while it keeps most of the ideal framework's bonds, gains few others, and keeps roughly its shape, so it may be tilted, distorted, or rebuilt around a dopant.", "known_errors": ["Against measurements, where the first method is judged by marks that were set beforehand. In these checks alone, a cell with any polar distortion counts as having a 1/ε of 0, since none of the measured crystals is ferroelectric.", "1/ε of titanates and KTaO₃ at room temperature, in r²SCAN+rVV10, PBEsol and the LDA: 5 values are off by a mean 46%, 61% and 32%, or with signs −43%, −61% and −12% (mark 20%). That misses. Scored again afterwards, with each polar cell's own permittivity: 5 values are off by a mean 36%, 42% and 32%, or with signs −33%, −41% and −12%.", "1/ε of rutile, titanates and BaZrO₃ under 50 K, in r²SCAN+rVV10, PBEsol and the LDA: 6 values are off by a mean 32%, 49% and 31%, or with signs −27%, −49% and −2.7% (mark 20%). That misses.", "1/ε between undoped oxides or their axes, in r²SCAN+rVV10, PBEsol and the LDA: 20 changes are off by 23%, 24% and 26% of their mean size (mark 50%); the sign is right in 20, 20 and 20 of 20 (mark 80%). That passes. Scored again afterwards, with each polar cell's own permittivity: 20 changes are off by 24%, 26% and 26% of their mean size; the sign is right in 20, 19 and 20 of 20.", "1/ε with doping or alloying, in rutile, perovskites and MgO, where Al in rutile has only a sign, in r²SCAN+rVV10, PBEsol and the LDA: 7 changes are off by 132%, 122% and 136% of their mean size (mark 50%); the sign is right in 8, 5 and 7 of 10 (mark 80%). That misses. Scored again afterwards, with each polar cell's own permittivity: 7 changes are off by 62%, 72% and 63% of their mean size; the sign is right in 8, 6 and 7 of 10.", "Whether a crystal, alloy or strained film is ferroelectric when cold, in r²SCAN+rVV10, PBEsol and the LDA: it's right in 17, 15 and 17 of 19 (mark 80%). That passes.", "Anatase's soft mode under strain, with no measurement on strained rutile, in r²SCAN+rVV10, PBEsol and the LDA: 3 changes are off by 113%, 121% and 62% of their mean size (mark 50%); the sign is right in 3, 3 and 3 of 3 (mark 100%). That misses.", "SrTiO₃'s permittivity between ±1 MV/cm at room temperature, from a fit that is probably extrapolated, and which of two directions in rutile a field lowers more, in r²SCAN+rVV10, PBEsol and the LDA: 1 value is off by 39%, 54% and 17%, or with signs 39%, 54% and 17% (mark 30%); the sign is right in 1, 1 and 1 of 1 (mark 100%). That misses.", "Undoped oxides' soft modes at room temperature, in r²SCAN+rVV10, PBEsol and the LDA: 11 values are off by a mean 17%, 27% and 15%, or with signs −14%, −27% and −9% (mark 15%). That misses.", "Lattice constants from rutile to RuO₂, IrO₂ and SnO₂, in r²SCAN+rVV10, PBEsol and the LDA: 6 changes are off by 10%, 17% and 16% of their mean size (mark 20%); the sign is right in 6, 6 and 6 of 6 (mark 100%). That passes.", "Undoped oxides' lattice constants at room temperature, in r²SCAN+rVV10, PBEsol and the LDA: 12 values are off by a mean 0.2%, 0.3% and 1.2%, or with signs −0.2%, −0.3% and −1.2% (mark 0.5%). That passes.", "Undoped oxides' optical permittivity, which for the first method is PBEsol's on its structure, in r²SCAN+rVV10, PBEsol and the LDA: 7 values are off by a mean 15%, 16% and 15%, or with signs 15%, 16% and 15% (mark 10%). That misses.", "Undoped oxides' gaps, mostly optical ones, in HSE06, the dielectric-dependent hybrid, r²SCAN+rVV10, PBEsol and the LDA: 18 values are off by a mean 8%, 6%, 29%, 42% and 40%, or with signs −2.6%, 3.0%, −29%, −42% and −40% (mark 10%); 11 changes are off by 38%, 20%, 38%, 48% and 43% of their mean size (mark 50%); the sign is right in 10, 11, 10, 9 and 10 of 11 (mark 80%). That passes.", "Undoped SrTiO₃ is slightly ferroelectric here in r²SCAN+rVV10 and PBEsol, but not in the LDA, so a change that undoes this can raise its permittivity. The real crystal isn't polar even when cold, because of its ions' quantum motion, which is left out here.", "A ferroelectric cell's permittivity is that of one frozen domain. So a dopant or strain that makes it more polar can lower it here, and yet raise it at room temperature, by bringing the Curie point nearer. No such permittivity has a check against measurements.", "A finer k-mesh moved a soft mode's force constant by up to 0.1 eV/Å² in rutile, anatase and SrTiO₃, which is about 3% of a permittivity of 100, and 30% of one of 1,000. Equivalent axes can differ by as much. Four cases were repeated whole on finer meshes, which moved their gaps by under 1%.", "In the first 63 repeats in Quantum ESPRESSO, with other potentials, PBEsol's 1/ε differed by a median 3%. Soft crystals differed more: KTaO₃'s permittivity was about 330 here and 2,500 there, and BaO's 109 and 75.", "A doped cell is one arrangement, and not an average over them. So the arrangement, and the cell's shape, can decide the sign of a change, and of a trend with the share.", "The learned potential slightly favours polar forms. Of the first 135 cells that were searched again from another seed, two ended lower, by 1 and 4 meV per formula unit. "], "doubts": ["Some of these results are doubtful; see the notes after them."], "static_permittivity_normal_to_the_film": {"r²SCAN+rVV10": 22.5, "PBEsol": 23.0, "LDA": 26.6}, "static_permittivity_along_a_b_c": {"r²SCAN+rVV10": [60.9, 60.9, 22.5], "PBEsol": [62.1, 62.1, 23.0], "LDA": [56.0, 56.0, 26.6]}, "mean_static_permittivity": {"r²SCAN+rVV10": 48.1, "PBEsol": 49.1, "LDA": 46.2}, "optical_permittivity_along_a_b_c": {"PBEsol on the r²SCAN+rVV10 structure": [6.1, 6.1, 5.18], "PBEsol": [6.05, 6.05, 5.15], "LDA": [6.19, 6.19, 5.32]}, "normal to the film": {"static_permittivity's_numerical_range": {"r²SCAN+rVV10": [22.2, 22.9], "PBEsol": [22.6, 23.5], "LDA": [25.8, 27.8]}, "permittivity_between_fields_of_±1_MV_per_cm": {"r²SCAN+rVV10": 22.5, "PBEsol": 23.0, "LDA": 26.7}, "polarisation_gained_in_each_field_uC_per_cm2": {"r²SCAN+rVV10": [1.95, 1.86], "PBEsol": [2.0, 1.9], "LDA": [2.37, 2.18]}, "energy_stored_in_each_field_J_per_cm3": {"r²SCAN+rVV10": [0.98, 0.93], "PBEsol": [1.01, 0.94], "LDA": [1.21, 1.08]}}, "soft_mode_along_a_b_c_per_cm": {"r²SCAN+rVV10": [179, 179, 169], "PBEsol": [171, 171, 160], "LDA": [214, 214, 69]}, "its_share_of_the_ions'_permittivity": {"r²SCAN+rVV10": [0.15, 0.15, 0.41], "PBEsol": [0.12, 0.12, 0.37], "LDA": [0.54, 0.54, 0.12]}, "the_cell's_lowest_and_highest_optical_vibration_per_cm": {"PBEsol": [82, 833]}, "gap_eV": {"r²SCAN+rVV10": 2.34, "PBEsol": 1.94, "LDA": 1.92, "HSE06": 3.48, "dielectric-dependent hybrid": 3.52}, "dielectric-dependent_hybrid's_share_of_exact_exchange": 0.173, "space_group": {"r²SCAN+rVV10": "P4_2mc, with a polar distortion", "PBEsol": "P4_2mc, with a polar distortion", "LDA": "P4_2mc, with a polar distortion"}, "a_b_c_A": {"r²SCAN+rVV10": [3.832, 3.832, 4.152], "PBEsol": [3.823, 3.823, 4.159], "LDA": [3.784, 3.784, 4.083]}, "angles_deg": {"r²SCAN+rVV10": [90.0, 90.0, 90.0], "PBEsol": [90.0, 90.0, 90.0], "LDA": [90.0, 90.0, 90.0]}, "volume_per_formula_unit_A3": {"r²SCAN+rVV10": 60.96, "PBEsol": 60.78, "LDA": 58.46}, "mean_polar_shift_of_Ti_along_a_b_c_A": {"r²SCAN+rVV10": [0.0, 0.0, -0.23], "PBEsol": [0.0, 0.0, -0.245], "LDA": [0.0, 0.0, -0.211]}, "polarisation_of_the_ions'_shifts_by_formal_charges_uC_per_cm2": {"r²SCAN+rVV10": 34.1, "PBEsol": 37.3, "LDA": 32.9}, "mean_angle_at_the_anions_that_join_octahedra_deg": {"r²SCAN+rVV10": 169.7, "PBEsol": 168.8, "LDA": 169.9}, "as_a_film": {"normal_along_a_b_c": [0.0, 0.0, 1.0], "mean_stress_in_the_plane_GPa": {"r²SCAN+rVV10": -7.8, "PBEsol": -7.0, "LDA": -9.5}, "energy_over_the_stress-free_cell_meV_per_formula_unit": {"r²SCAN+rVV10": 81.7, "PBEsol": 75.1, "LDA": 103.1}}, "what_explains_them_in_r²SCAN+rVV10": {"by_element": {"Sr": {"mean_bond_A": 2.706, "shortest_bond_A": 2.599, "coordination": 10.6, "largest_shift_A": 0.26, "mean_PBEsol_born_charge_along_a_b_c_e": [2.58, 2.58, 2.66]}, "Ba": {"mean_bond_A": 2.801, "shortest_bond_A": 2.721, "coordination": 11.8, "largest_shift_A": 0.15, "mean_PBEsol_born_charge_along_a_b_c_e": [2.71, 2.71, 2.95]}, "Ti": {"mean_bond_A": 1.91, "shortest_bond_A": 1.823, "coordination": 5.1, "largest_shift_A": 0.23, "mean_PBEsol_born_charge_along_a_b_c_e": [6.96, 6.96, 4.91]}, "O": {"largest_shift_A": 0.1, "mean_PBEsol_born_charge_along_a_b_c_e": [-3.2, -3.2, -2.57]}}, "framework's_bonds": {"ideal": 48, "lost": 0, "new": 0}, "valence_edge": {"over_the_mean_potential_at_the_oxygen_cores_eV": 122.41, "elements'_shares": {"O": 0.99}}, "conduction_edge": {"over_the_mean_potential_at_the_oxygen_cores_eV": 124.76, "elements'_shares": {"Ti": 0.96}}}, "changes": {"from": "perovskite SrTiO₃ with 4 Ba for Sr in 8 formula units, with its cations in a quasi-random order, as a (001) film at 0% biaxial strain", "1000 over the static permittivity normal to the film": {"r²SCAN+rVV10": 34.7, "PBEsol": 34.2, "LDA": 33.7, "methods_agree_on_the_sign": "yes"}, "1000 over the mean static permittivity": {"r²SCAN+rVV10": 11.6, "PBEsol": 11.6, "LDA": 17.9, "methods_agree_on_the_sign": "yes"}, "the permittivity between fields of ±1 MV/cm normal to the film": {"r²SCAN+rVV10": -250.5, "PBEsol": -259.0, "LDA": -229.3, "methods_agree_on_the_sign": "yes"}, "the gap, in eV": {"r²SCAN+rVV10": -0.17, "PBEsol": -0.18, "LDA": -0.03, "HSE06": -0.14, "dielectric-dependent hybrid": -0.06, "methods_agree_on_the_sign": "yes"}}, "r²SCAN+rVV10_structure": {"cell_A": [[7.663, 0.0, 0.0], [0.0, 7.663, 0.0], [0.0, 0.0, 8.304]], "fractional_positions": {"Sr": "0.0000 0.0000 0.9840; 0.0000 0.0000 0.4840; 0.0000 0.5000 0.4789; 0.5000 0.0000 0.9789", "Ba": "0.0000 0.5000 0.9945; 0.5000 0.0000 0.4945; 0.5000 0.5000 0.9922; 0.5000 0.5000 0.4922", "Ti": "0.2491 0.2462 0.2324; 0.2462 0.2491 0.7324; 0.2491 0.7538 0.2324; 0.2462 0.7509 0.7324; 0.7509 0.2462 0.2324; 0.7538 0.2491 0.7324; 0.7509 0.7538 0.2324; 0.7538 0.7509 0.7324", "O": "0.2516 0.2369 0.0130; 0.0000 0.2510 0.2570; 0.2428 0.0000 0.2655; 0.2369 0.2516 0.5130; 0.0000 0.2428 0.7655; 0.2510 0.0000 0.7570; 0.2516 0.7631 0.0130; 0.0000 0.7490 0.2570; 0.2489 0.5000 0.2541; 0.2369 0.7484 0.5130; 0.0000 0.7572 0.7655; 0.2457 0.5000 0.7579; 0.7484 0.2369 0.0130; 0.5000 0.2457 0.2579; 0.7572 0.0000 0.2655; 0.7631 0.2516 0.5130; 0.5000 0.2489 0.7541; 0.7490 0.0000 0.7570; 0.7484 0.7631 0.0130; 0.5000 0.7543 0.2579; 0.7511 0.5000 0.2541; 0.7631 0.7484 0.5130; 0.5000 0.7511 0.7541; 0.7543 0.5000 0.7579"}}, "notes_on_the_results": {"doubts": ["The dopants have one of several orientations to the film, the same at every strain. In the stress-free cell, PBEsol's permittivity is 93.8 normal to this plane, and 93.8 to 127 over the planes that are equivalent without dopants or distortions.", "In r²SCAN+rVV10, PBEsol and the LDA the cell is polar, so its permittivity may be a frozen ferroelectric's, and far from that at room temperature."]}, "run_times": ["a search with the learned potential PET-MAD, 2 runs (40 atoms): 143 to 214 s each on 16 vCPUs (AMD EPYC).", "PBEsol relaxation in VASP, 5 runs (40 atoms): 226 to 583 s each on 32 vCPUs (AMD EPYC, Intel Xeon).", "PBEsol forces on displaced atoms in VASP, 10 runs (40 atoms): 986 to 3,029 s each on 32 vCPUs (AMD EPYC, Intel Xeon).", "r²SCAN+rVV10 relaxation in VASP, 3 runs (40 atoms): 928 to 1,795 s each on 32 vCPUs (AMD EPYC).", "PBEsol permittivity and Born charges by perturbation theory in VASP, 3 runs (40 atoms): 1,694 to 9,517 s each on 32 vCPUs (AMD EPYC, Intel Xeon).", "r²SCAN+rVV10 forces on displaced atoms in VASP, 10 runs (40 atoms): 866 to 2,211 s each on 32 vCPUs (AMD EPYC, Intel Xeon).", "r²SCAN+rVV10 relaxation under constant forces in VASP, 2 runs (40 atoms): 1,344 to 1,394 s each on 32 vCPUs (AMD EPYC, Intel Xeon).", "r²SCAN+rVV10 levels on a fine mesh in VASP (40 atoms): 967 s on 32 vCPUs (AMD EPYC).", "PBEsol relaxation under constant forces in VASP, 2 runs (40 atoms): 343 to 468 s each on 32 vCPUs (AMD EPYC).", "PBEsol levels on a fine mesh in VASP, 3 runs (40 atoms): 357 to 799 s each on 32 vCPUs (AMD EPYC, Intel Xeon).", "LDA relaxation in VASP, 2 runs (40 atoms): 807 to 1,263 s each on 32 vCPUs (AMD EPYC, Intel Xeon).", "LDA forces on displaced atoms in VASP, 4 runs (40 atoms): 281 to 1,559 s each on 32 vCPUs (AMD EPYC).", "LDA permittivity and Born charges by perturbation theory in VASP (40 atoms): 1,723 s on 32 vCPUs (AMD EPYC).", "LDA relaxation under constant forces in VASP, 2 runs (40 atoms): 428 to 863 s each on 32 vCPUs (AMD EPYC).", "LDA levels on a fine mesh in VASP (40 atoms): 643 s on 32 vCPUs (AMD EPYC).", "HSE06 single point in VASP, 2 runs (40 atoms): 1,216 to 1,435 s each on 32 vCPUs (AMD EPYC).", "dielectric-dependent hybrid single point in VASP (40 atoms): 918 s on 32 vCPUs (AMD EPYC)."]}